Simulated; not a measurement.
{"formula": "CePdGa", "space_group": "Pnma", "property": "a calculation that gave no result", "of": {"calculation": "magnetocrystalline anisotropy", "settings": {"functional": "r2SCAN", "self-consistent": false}}, "method": {"name": "magnetocrystalline anisotropy, for the crystal as relaxed in r²SCAN", "program": "dft"}, "notes": ["The remaining notes are on the crystal's structure and ground state.", "r²SCAN leaves the 4f electron of trivalent Ce at the Fermi level, which can make an insulator a metal. A partly filled 4f shell has several states in r²SCAN, and a calculation can end in one that is up to 0.1 eV per atom above the lowest.", "r²SCAN can give a metal moments that are too large, or that the real one lacks, and can choose the wrong order."], "caution": "The crystal's structure or ground state is in some doubt; see the notes after the results.", "structure": {"cell": {"a": 7.137, "b": 4.573, "c": 7.702}, "sites": [["Ce", "4c", 0.0254, 0.25, 0.1995], ["Pd", "4c", 0.2847, 0.25, 0.9064], ["Ga", "4c", 0.1706, 0.25, 0.5785]], "relaxed_in": "r²SCAN", "starting_structure": "a calculated one from the Materials Project"}, "ground_state": {"method": "r²SCAN", "program": "dft", "energy_above_hull_meV_per_atom": 0, "magnetic_order": "ferromagnetic", "kind_of_order_is_decided_in_this_method": false}, "notes_on_the_results": {"notes": ["The anisotropy is not settled, since the spins' response to spin–orbit coupling could not be solved.", "The remaining notes are on the crystal's structure and ground state.", "Learned potentials relaxed some other structures of this formula and put them higher, and DFT didn't calculate them, so one may still be lower.", "The magnetic order is undecided, since the lowest states are too close to rank with confidence."]}, "run_times": {"this_calculation": ["r²SCAN single point with force-theorem magnetic anisotropy, stopped by an error (12 atoms, 250 k-points, spin-polarised): 2.4 min on 16 vCPUs (AMD EPYC)."]}}